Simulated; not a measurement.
{"formula": "TlMn3S6", "space_group": "P-3m1", "property": "relaxed structure and formation energy", "method": {"name": "r²SCAN+rVV10", "program": "dft", "known_error": "On layered crystals in our tests, it missed measured formation enthalpies by 0.08 eV per atom and volumes by 1.9% on average. Its competing phases and elements may have used any of our builds. Put on one zero, their energies agreed within 0.13 meV per atom in nine of ten, but about one magnetic run in fifty ended in another state."}, "notes": ["A learned potential took the relaxation's first steps, and DFT finished it. No distortion of lower symmetry was looked for, except any that an order of spins or orbitals brings, so the crystal may be unstable against one.", "The values with spin–orbit coupling rest on a further run, with no atom moved and the spins started along c. All the others leave it out.", "The hull is built from a list of measured and predicted phases of these elements, in the same method. Most of those were relaxed by a learned potential and then loosely by DFT, which in a few left the potential's cell as it was.", "In our tests the cohesive energies of 22 transition metals missed by 0.4 eV per atom on average, and a compound carries its elements' errors in proportion.", "Without spin–orbit coupling, which lowers free atoms of Tl, Pb, Bi and Po, the cohesive energy is too high.", "The states at the Fermi level are averaged over about 0.1 eV.", "A label such as Mn1 counts that element's sites, in the structure's order.", "Our list of phases has no other structure of this formula, so none was compared.", "Without a U, r²SCAN+rVV10 can turn an insulating sulfide or selenide with moments into a metal, as r²SCAN did GaV₄S₈ in our tests, though most such metals had no gap in HSE06 either.", "r²SCAN+rVV10 can give a metal moments that are too large, or that the real one lacks, and can choose the wrong order."], "caution": "Some of these results are doubtful; see the notes after them.", "structure": {"cell": {"a": 3.398, "c": 19.024}, "sites": [["Tl", "1a", 0, 0, 0], ["Mn", "1b", 0, 0, 0.5], ["Mn", "2c", 0, 0, 0.2115], ["S", "2d", "1/3", "2/3", 0.1405], ["S", "2d", "1/3", "2/3", 0.432], ["S", "2d", "1/3", "2/3", 0.7206]], "relaxed_in": "r²SCAN+rVV10", "before_relaxation": {"source": "a calculated one, made by putting other elements into a structure from the Materials Project or the Crystallography Open Database and relaxing it with the learned potential PET-OMat", "space_group": "P-3m1", "cell": {"a": 3.365, "c": 22.548}, "sites": [["Tl", "1a", 0, 0, 0], ["Mn", "1b", 0, 0, 0.5], ["Mn", "2c", 0, 0, 0.1828], ["S", "2d", "1/3", "2/3", 0.1238], ["S", "2d", "1/3", "2/3", 0.4419], ["S", "2d", "1/3", "2/3", 0.76]]}}, "values": {"formation_energy_eV_per_atom": -0.754, "energy_above_hull_meV_per_atom": 21, "cohesive_energy_eV_per_atom": 3.87, "band_gap_eV": 0.0, "states_at_fermi_level_per_eV_per_atom": 0.28, "unenhanced_sommerfeld_coefficient_mJ_per_K2_per_mol_of_atoms": 0.67, "density_g_per_cm3": 4.9, "volume_Å3_per_atom": 19.02, "magnetic_order": "ferromagnetic", "kind_of_order_is_decided_in_this_method": false, "net_moment_μB_per_formula_unit": 9.58, "formation_energy_with_spin_orbit_eV_per_atom": -0.745, "band_gap_with_spin_orbit_eV": 0.0, "states_at_fermi_level_with_spin_orbit_per_eV_per_atom": 0.29, "dimensions_of_bonding": 2, "is_polar": false, "nearest_neighbours_Å": {"Mn–S": 2.35, "Tl–S": 3.32}, "neighbours": {"Tl": "6 S at 3.32 Å and 6 Tl at 3.40 Å", "Mn1": "6 S at 2.35 Å [MnS₆ octahedron]", "Mn2": "6 S (3 at 2.35 and 3 at 2.38 Å) [MnS₆ octahedron]", "S1": "3 Mn at 2.38 Å and 3 Tl at 3.32 Å", "S2": "3 Mn at 2.35 Å", "S3": "3 Mn at 2.35 Å"}, "shortest_distances_of_other_pairs_Å": {"Mn–Mn": 3.4}, "lowest_mixture_of_other_formulas": [{"formula": "MnS2", "space_group": "P-3m1", "share_of_atoms": 0.6, "formation_energy_eV_per_atom": -0.8, "structure_is_by_analogy": true}, {"formula": "TlMnS2", "space_group": "R3m", "share_of_atoms": 0.4, "formation_energy_eV_per_atom": -0.739, "structure_is_by_analogy": true}], "energy_above_that_mixture_meV_per_atom": 21}, "notes_on_the_results": {"notes": ["The crystal's relaxation moved far from the starting structure.", "Through its 6 S, Tl shares faces with 2 Mn, edges with 6 Tl, and corners with 12 Mn. Through its 6 S, Mn1 shares edges with 6 Mn. Through its 6 S, Mn2 shares a face with 1 Tl, edges with 6 Mn, and corners with 6 Tl.", "The strongest bonds, judged by their lengths, form layers, and the shortest contact between those is S–S at 3.50 Å.", "The formation energy is relative to hcp Tl, antiferromagnetic δ-Mn (lower in r²SCAN+rVV10 than its usual form) and orthorhombic S₈.", "The magnetic order is undecided, since the lowest states are too close to rank with confidence.", "Its electrons could fill whole bands, but these overlap the next by at least 1.58 eV."]}, "run_times": {"relaxation_and_ground_state": ["r²SCAN+rVV10 single point, 5 runs (10 atoms, spin-polarised): from 10 s to 45 s (both of those: 225 k-points, light settings) on 4 vCPUs (Intel Xeon), summing to 90 s.", "r²SCAN+rVV10 single point, 17 runs (spin-polarised, light settings): from 4 s (10 atoms, 225 k-points) to 41 s (40 atoms, 72 k-points) on 16 vCPUs, summing to 4.0 min.", "r²SCAN+rVV10 relaxation, 10 runs (spin-polarised): from 12 s (10 atoms, 450 k-points, 3 steps) to 4.1 min (40 atoms, 54 k-points, 15 steps) on 16 vCPUs (Intel Xeon), summing to 11 min.", "r²SCAN+rVV10 single point with band energies (10 atoms, 1,024 k-points, bands at 168 k-points, spin-polarised): 15 s on 16 vCPUs (AMD EPYC).", "r²SCAN+rVV10 single point with density of states (10 atoms, 144 k-points, 1,152-point k-mesh for the density of states, spin-polarised): 19 s on 16 vCPUs (Intel Xeon).", "r²SCAN+rVV10+SOC single point with density of states (10 atoms, 144 k-points, 1,152-point k-mesh for the density of states): 19 s on 16 vCPUs (AMD EPYC).", "Together these used 4.3 vCPU-hours."]}}